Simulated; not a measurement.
{"property": "core-level binding energies and their shifts (XPS)", "surface": "Mo(110), with half a layer of O in threefold hollows (2×1)", "species": "Ru(C6H6)(chd) ((benzene)(1,3-cyclohexadiene)ruthenium), adsorbed whole. Its Ru is bonded to 1 Mo and 2 O of the surface; 1 of its C is bonded to 2 Mo of the surface; 1 of its C is bonded to 1 Mo of the surface. Within the adsorbate 4 Ru–C bonds opened.", "structure_from": "r²SCAN+rVV10 in our DFT code relaxed it, after a search with a learned potential. It's the lowest structure found in which the adsorbate stays whole, but the search also met a lower product of a reaction. In that functional it lies at -1.11 eV from the clean slab and the free adsorbate.", "series": ["Core levels after adsorption of compounds of Ru on Mo(110), with half a layer of O in threefold hollows (2×1), changing the ligands", "Core levels after adsorption of Ru(C6H6)(chd) on metals with adsorbed O, changing the metal, with its usual cover of O", "Core levels after adsorption of Ru(C6H6)(chd) on the metals, nitrides and oxides that meet in selective deposition, changing the surface"], "slab": "The slab was cut from the bulk crystal, with 4 atomic layers. The lowest 2 are held at the bulk's places. Here its cell has 64 Mo, 8 O, Ru, 12 C and 14 H in all, on 1.12 nm², which makes 0.89 of the added species per nm². The pattern of O is borrowed from W(110).", "definition": "A binding energy is the energy that takes one electron out of that atom's core shell, with the other electrons relaxed and the nuclei held, as in the main line of an X-ray photoelectron spectrum (XPS). It counts from the Fermi level. For a shift from a gas, the clean face's work function is added. A shift is this line less the other, so that a positive one is a higher binding energy. Its initial-state part is the change in the depth of the shell's Kohn–Sham level without a hole, and its final-state part is the rest, which is negative where the hole is better screened. Satellites, multiplets and vibrations are left out.", "method": "Plane-wave PAW DFT in VASP 6.6.1, in r²SCAN, RPBE and PBEsol, all on that one structure, with a cutoff of 450 eV, real-space projectors, Gaussian smearing of 0.15 eV, a Γ-centred 3×3 mesh, and the Coulomb kernel cut off across the vacuum. The PAW files are Mo_sv, O, Ru, C and H. Each energy is the difference of two self-consistent total energies, with and without the hole (ΔSCF). The hole is spherical and has no spin, and the rest of the core is frozen. The runs have no spin. The electron goes to the Fermi level. Our own classical correction, for a charge and its mirror image with the calculated dipole, takes out the repulsion of the hole's periodic images. Charges are Bader's, from critic2, and count the hole's own. They're only a rough guide to a shift, since a hole makes its atom's basin swell, and the border between two atoms of one element moves easily. So a species' gain of Bader electrons overstates what the hole draws from the slab, most of all where its atom is bonded to the surface. A bond here is a distance within about 0.4 Å of the sum of two covalent radii.", "scale": "The calculation gives only differences, so each functional is made to match one measured line of each element, which no shift depends on: Ru 3d5/2 at 280 eV from the Fermi level in ruthenium (as given by the X-Ray Data Booklet); C 1s at 290.84 eV in CH4 gas (as given by Wang and Chong, 2025); Mo 3d5/2 at 227.9 eV from the Fermi level in molybdenum (as given by the X-Ray Data Booklet); O 1s at 539.9 eV in H2O gas (as given by Ozaki et al., 2016).", "known_errors": "Our lab check was on faces of metals, clean and with atoms or small molecules. r²SCAN missed 19 measured shifts of the substrate's own top atoms by 0.07 eV on average, or 20% of their mean size (RPBE by 0.06 eV and PBEsol by 0.06 eV), and by 0.1 at most, and had the right sign in 15 of the 15 of 0.2 eV or more. It missed 34 binding energies by 0.20 eV on average, or 0.05% (RPBE by 0.26 eV and PBEsol by 0.27 eV), and by 0.7 at most. In a change of those from one species or surface to another it missed by 0.29 eV, or 23% of the changes' mean size. That met our own marks. It had no case like this one, with such a species on this sort of substrate, so these values' errors may be larger. A transition metal's own line in a compound is less sure: r²SCAN missed 6 measured shifts of Ti, Cr, Fe and Co between gases by 0.45 eV on average, or 18% (HSE06 by 0.30 eV). The scale of Ru is set in a metallic crystal, and carries over to other materials less well. On such scales r²SCAN's binding energies of gases were off from measurements by -0.1 to +0.1 eV for Sn, -1.2 to -0.3 eV for Ti, -1.1 to -0.3 eV for Cr, +0.3 to +0.4 eV for Fe and +0.2 to +0.9 eV for Co (at most 0.3%), and no other element was tested. A distance between such a line and another element's has that error too, and shifts between like compounds should be surer. On the molecules by which we chose the PAW files, r²SCAN's shifts differed on average from those of all-electron PySCF, whose whole core relaxes, by 0.34 eV for Ru (5%; 3 molecules; 0.07 eV in the final-state part alone), 0.05 eV for C (1%; 10 molecules; 0.03 eV in the final-state part alone), 0.17 eV for Mo (3%; 4 molecules; 0.04 eV in the final-state part alone) and 0.03 eV for O (2%; 8 molecules; 0.05 eV in the final-state part alone). In tests on Al, Cu or Ru, a line moved by 0.02 eV on average and 0.07 at most with the holes twice as far apart, at the same coverage (6 holes, in PBEsol); by 0.01 eV on average and 0.02 at most with a finer k-mesh (6 holes, in PBEsol); by 0.04 eV on average and 0.14 at most with a cutoff of 600 eV and exact projectors (6 holes, in r²SCAN). At the top of a tall species the holes' distance moved one by 0.11 eV. No thicker slab of a metal was tested. No shift of a surface species from a free molecule was checked against measurements, and such a one also has the error of the face's vacuum level. The lines are for this coverage, and include the field of the species in the other cells. In three PBEsol tests outside metals, a quarter of the coverage moved a line by 0.14 to 0.37 eV, or 14 to 27% of the species' change to the vacuum level. A line also depends on its structure: bonds 0.02 Å shorter moved one molecule's Hf 4f by 0.22 eV.", "doubts_on_the_structure": ["It counts as whole, but has 4 Ru–C bonds stretched by over 18%, and so has gone part of the way to a reaction."], "substrate": {"about": "Its own lines are of a hole in a supercell of 64 atoms of the bulk crystal, at the slab's calculated lattice. The scales' crystals have lattices of their own, so even a pure metal's line can differ a little from the one that sets its scale.", "binding_energy_eV": {"Mo 3d5/2": {"r²SCAN": 227.9, "RPBE": 227.9, "PBEsol": 227.9}}, "clean_face's_work_function_eV": {"r²SCAN": 5.09, "RPBE": 4.9, "PBEsol": 5.16}, "work_function_with_the_species_in_r²SCAN_eV": 3.92}, "lines": [{"line": "Ru 3d5/2", "atom": "Ru1", "which_is": "Ru in Ru(C6H6)(chd), bonded to 6 C, and to 2 O and Mo of the surface", "atoms_like_it_with_itself": 1, "bond_lengths_ang": {"C": [2.11, 2.13, 2.17, 2.19, 2.29, 2.34], "surface O": [2.19, 2.22], "surface Mo": [2.72]}, "height_over_the_clean_face's_outermost_heavy_atom_ang": 1.6, "binding_energy_eV": {"r²SCAN": 279.83, "RPBE": 279.83, "PBEsol": 279.8}, "shifts": [{"from": "free Ru(C6H6)(chd)'s Ru bonded to 10 C", "eV": {"r²SCAN": -0.42, "RPBE": -0.55, "PBEsol": -0.38}, "initial-state_part_in_r²SCAN_eV": 1.83, "final-state_part_in_r²SCAN_eV": -2.25}], "in_r²SCAN": {"bader_charge_without_and_with_the_hole_e": [0.7, 0.42], "species'_gain_of_bader_electrons_with_the_hole": 0.87, "correction_for_the_hole's_images_already_included_eV": -0.02}}, {"line": "C 1s", "atom": "C2", "which_is": "C in Ru(C6H6)(chd), bonded to H and 2 C, and to 2 Mo of the surface", "atoms_like_it_with_itself": 1, "bond_lengths_ang": {"H": [1.1], "C": [1.45, 1.46], "surface Mo": [2.31, 2.57]}, "height_over_the_clean_face's_outermost_heavy_atom_ang": 1.0, "binding_energy_eV": {"r²SCAN": 284.06, "RPBE": 284.11, "PBEsol": 284.23}, "shifts": [{"from": "free Ru(C6H6)(chd)'s C bonded to H, 2 C and Ru (the mean of 6 such atoms, at 290.33 eV in r²SCAN, which lie from 290.23 to 290.40)", "eV": {"r²SCAN": -1.17, "RPBE": -1.21, "PBEsol": -1.02}, "initial-state_part_in_r²SCAN_eV": 1.15, "final-state_part_in_r²SCAN_eV": -2.32}], "in_r²SCAN": {"bader_charge_without_and_with_the_hole_e": [-0.3, -1.26], "species'_gain_of_bader_electrons_with_the_hole": 0.8, "correction_for_the_hole's_images_already_included_eV": 0.0}}, {"line": "C 1s", "atom": "C3", "which_is": "C in Ru(C6H6)(chd), bonded to H and 2 C, and to Mo of the surface", "atoms_like_it_with_itself": 1, "bond_lengths_ang": {"H": [1.09], "C": [1.45, 1.46], "surface Mo": [2.44]}, "height_over_the_clean_face's_outermost_heavy_atom_ang": 1.2, "binding_energy_eV": {"r²SCAN": 283.92, "RPBE": 283.95, "PBEsol": 284.08}, "shifts": [{"from": "free Ru(C6H6)(chd)'s C bonded to H, 2 C and Ru (the mean of 6 such atoms, at 290.33 eV in r²SCAN, which lie from 290.23 to 290.40)", "eV": {"r²SCAN": -1.32, "RPBE": -1.37, "PBEsol": -1.17}, "initial-state_part_in_r²SCAN_eV": 1.24, "final-state_part_in_r²SCAN_eV": -2.56}], "in_r²SCAN": {"bader_charge_without_and_with_the_hole_e": [-0.22, -1.22], "species'_gain_of_bader_electrons_with_the_hole": 0.84, "correction_for_the_hole's_images_already_included_eV": 0.0}}, {"line": "C 1s", "atom": "C4", "which_is": "C in Ru(C6H6)(chd), bonded to H, 2 C and Ru", "atoms_like_it_with_itself": 6, "bond_lengths_ang": {"H": [1.08], "C": [1.42, 1.42], "Ru": [2.17]}, "height_over_the_clean_face's_outermost_heavy_atom_ang": 2.1, "binding_energy_eV": {"r²SCAN": 284.26, "RPBE": 284.28, "PBEsol": 284.35}, "shifts": [{"from": "free Ru(C6H6)(chd)'s C bonded to H, 2 C and Ru (the weighted mean of 10 such atoms, at 289.72 eV in r²SCAN, which lie from 289.13 to 290.40)", "eV": {"r²SCAN": -0.37, "RPBE": -0.49, "PBEsol": -0.36}, "initial-state_part_in_r²SCAN_eV": 1.55, "final-state_part_in_r²SCAN_eV": -1.92}], "in_r²SCAN": {"bader_charge_without_and_with_the_hole_e": [-0.12, -1.26], "species'_gain_of_bader_electrons_with_the_hole": 0.68, "range_of_the_like_atoms'_initial-state_shifts_from_this_one_eV": [-0.33, 0.11], "correction_for_the_hole's_images_already_included_eV": -0.03}}, {"line": "C 1s", "atom": "C5", "which_is": "C in Ru(C6H6)(chd), bonded to H and 2 C", "atoms_like_it_with_itself": 2, "bond_lengths_ang": {"H": [1.08], "C": [1.35, 1.44]}, "height_over_the_clean_face's_outermost_heavy_atom_ang": 2.6, "binding_energy_eV": {"r²SCAN": 283.81, "RPBE": 283.81, "PBEsol": 283.89}, "shifts": [{"from": "free Ru(C6H6)(chd)'s C bonded to H, 2 C and Ru (the mean of 6 such atoms, at 290.33 eV in r²SCAN, which lie from 290.23 to 290.40)", "eV": {"r²SCAN": -1.42, "RPBE": -1.51, "PBEsol": -1.36}, "initial-state_part_in_r²SCAN_eV": 0.6, "final-state_part_in_r²SCAN_eV": -2.02}], "in_r²SCAN": {"bader_charge_without_and_with_the_hole_e": [0.04, -1.24], "species'_gain_of_bader_electrons_with_the_hole": 0.78, "range_of_the_like_atoms'_initial-state_shifts_from_this_one_eV": [0.0, 0.21], "correction_for_the_hole's_images_already_included_eV": -0.02}}, {"line": "C 1s", "atom": "C6", "which_is": "C in Ru(C6H6)(chd), bonded to 2 H and 2 C", "atoms_like_it_with_itself": 2, "bond_lengths_ang": {"H": [1.09, 1.1], "C": [1.52, 1.54]}, "height_over_the_clean_face's_outermost_heavy_atom_ang": 4.4, "doubt": "With a hole in every cell the work function is under 2 eV, so the species probably draws too many electrons. In one such test, putting the holes twice as far apart cut those by 30%, and the line by 0.11 eV. The hole draws much of an electron from the slab, although it lies over 4 Å above the surface. That state may be weak in a spectrum, whose main line would then lie higher.", "binding_energy_eV": {"r²SCAN": 284.95, "RPBE": 285.04, "PBEsol": 285.04}, "shifts": [{"from": "free Ru(C6H6)(chd)'s C bonded to 2 H and 2 C", "eV": {"r²SCAN": 0.31, "RPBE": 0.22, "PBEsol": 0.35}, "initial-state_part_in_r²SCAN_eV": 1.74, "final-state_part_in_r²SCAN_eV": -1.43}], "in_r²SCAN": {"bader_charge_without_and_with_the_hole_e": [0.04, -1.04], "species'_gain_of_bader_electrons_with_the_hole": 0.69, "correction_for_the_hole's_images_already_included_eV": -0.24}}, {"line": "Mo 3d5/2", "atom": "Mo7", "which_is": "surface Mo bonded to O and 10 Mo, and to 2 C of the species", "atoms_like_it_with_itself": 1, "bond_lengths_ang": {"O": [2.14], "Mo": "2.56 to 3.29", "species C": [2.31, 2.44]}, "height_over_the_clean_face's_outermost_heavy_atom_ang": -1.0, "binding_energy_eV": {"r²SCAN": 227.99, "RPBE": 227.97, "PBEsol": 227.97}, "shifts": [{"from": "the substrate's own line", "eV": {"r²SCAN": 0.1, "RPBE": 0.07, "PBEsol": 0.07}, "initial-state_part_in_r²SCAN_eV": 0.19, "final-state_part_in_r²SCAN_eV": -0.09}], "in_r²SCAN": {"bader_charge_without_and_with_the_hole_e": [0.57, 0.11], "correction_for_the_hole's_images_already_included_eV": 0.0}}, {"line": "O 1s", "atom": "O8", "which_is": "surface O bonded to 3 Mo, and to Ru of the species", "atoms_like_it_with_itself": 2, "bond_lengths_ang": {"Mo": [2.03, 2.05, 2.14], "species Ru": [2.22]}, "height_over_the_clean_face's_outermost_heavy_atom_ang": 0.1, "binding_energy_eV": {"r²SCAN": 530.43, "RPBE": 530.51, "PBEsol": 530.77}, "in_r²SCAN": {"bader_charge_without_and_with_the_hole_e": [-1.11, -0.77], "range_of_the_like_atoms'_initial-state_shifts_from_this_one_eV": [0.0, 0.07], "correction_for_the_hole's_images_already_included_eV": 0.0}}, {"line": "Mo 3d5/2", "atom": "Mo9", "which_is": "surface Mo bonded to 2 O and 10 Mo, and to Ru of the species", "atoms_like_it_with_itself": 1, "bond_lengths_ang": {"O": [2.03, 2.1], "Mo": "2.57 to 3.14", "species Ru": [2.72]}, "height_over_the_clean_face's_outermost_heavy_atom_ang": -1.1, "binding_energy_eV": {"r²SCAN": 228.16, "RPBE": 228.14, "PBEsol": 228.14}, "shifts": [{"from": "the substrate's own line", "eV": {"r²SCAN": 0.27, "RPBE": 0.24, "PBEsol": 0.24}, "initial-state_part_in_r²SCAN_eV": 0.26, "final-state_part_in_r²SCAN_eV": 0.01}], "in_r²SCAN": {"bader_charge_without_and_with_the_hole_e": [0.53, 0.06], "correction_for_the_hole's_images_already_included_eV": 0.0}}, {"line": "Mo 3d5/2", "atom": "Mo10", "which_is": "surface Mo bonded to 2 O and 10 Mo, and to C of the species", "atoms_like_it_with_itself": 1, "bond_lengths_ang": {"O": [2.05, 2.11], "Mo": "2.56 to 3.19", "species C": [2.57]}, "height_over_the_clean_face's_outermost_heavy_atom_ang": -1.1, "binding_energy_eV": {"r²SCAN": 228.36, "RPBE": 228.31, "PBEsol": 228.31}, "shifts": [{"from": "the substrate's own line", "eV": {"r²SCAN": 0.46, "RPBE": 0.41, "PBEsol": 0.41}, "initial-state_part_in_r²SCAN_eV": 0.52, "final-state_part_in_r²SCAN_eV": -0.06}], "in_r²SCAN": {"bader_charge_without_and_with_the_hole_e": [0.68, 0.22], "correction_for_the_hole's_images_already_included_eV": 0.0}}], "agreement_of_the_functionals": {"shifts_whose_sign_they_agree_on": 8, "shifts_whose_sign_they_disagree_on": 0, "other_shifts_within_0.1_eV_of_zero_in_one_or_more": 1, "their_mean_span": "0.12 eV, or 18% of the shifts' mean size"}, "clean_face's_top_atoms'_binding_energies_in_r²SCAN_eV": ["O bonded to 3 Mo, 0.0 Å deep: 530.12", "Mo bonded to 2 O and 10 Mo, 1.1 Å deep: 228.29", "Mo bonded to O and 10 Mo, 1.2 Å deep: 228.05", "Mo bonded to 14 Mo, 3.4 Å deep: 228.01"], "structure": {"about": "In Å, with z along the outward normal. The atoms with lines are numbered, and the rest of the species and the slab's nearest atoms follow.", "cell_ang": [[10.891, 0.0, 0.0], [-3.63, 10.268, 0.0], [0.0, 0.0, 23.0]], "atoms": ["Ru1 0.00 0.00 0.00", "C2 -3.98 0.14 -0.54", "C3 -3.10 -1.02 -0.38", "C4 1.81 1.05 0.56", "C5 -2.64 1.41 1.07", "C6 0.82 0.83 2.86", "Mo7 -2.87 0.06 -2.56", "O8 -1.29 1.03 -1.49", "Mo9 0.04 0.10 -2.72", "Mo10 -5.43 0.08 -2.66", "C -3.67 1.35 0.20", "C -1.84 0.24 1.34", "C -2.05 -0.94 0.63", "H -5.05 -0.10 -0.50", "H -4.34 2.20 0.08", "H -2.44 2.32 1.62", "H -1.37 0.18 2.31", "H -1.68 -1.88 1.02", "H -3.58 -1.99 -0.40", "C 0.92 -0.70 2.78", "C 0.78 1.44 1.46", "C 2.03 -0.36 0.52", "C 1.16 -1.14 1.35", "H 1.73 -1.07 3.42", "H 0.01 -1.17 3.16", "H -0.05 1.15 3.43", "H 1.68 1.25 3.38", "H 0.44 2.47 1.40", "H 2.35 1.73 -0.08", "H 2.76 -0.81 -0.15", "H 1.18 -2.21 1.19", "Mo -0.89 2.64 -2.70", "O -6.86 1.03 -1.55", "O -0.41 -1.55 -1.50", "O -6.01 -1.64 -1.58", "O 3.13 3.57 -1.57", "Mo 2.61 0.16 -2.73", "Mo -1.93 -2.33 -2.70", "Mo -4.57 -2.52 -2.73", "Mo -6.34 2.63 -2.70", "Mo -0.94 -1.18 -4.90", "Mo 0.89 1.40 -4.96", "Mo -6.37 -1.18 -4.91", "Mo 0.93 -2.50 -2.69", "O -2.29 3.59 -1.57", "Mo -4.53 1.38 -4.92", "Mo -3.64 -1.16 -4.93", "Mo -3.74 2.78 -2.76", "O -5.05 -4.15 -1.57", "Mo -1.80 1.39 -4.89", "Mo 1.71 2.76 -2.78", "Mo 1.79 -1.17 -4.96", "Mo -7.26 1.38 -4.90", "Mo -7.40 -2.41 -2.80", "O 0.39 -4.12 -1.56"]}, "run_times": ["the ground state of a slab in VASP, in PBEsol and then RPBE and then r²SCAN (99 atoms): 4,341 s on 16 vCPUs (AMD EPYC).", "a core hole of a slab in VASP, in PBEsol and then RPBE and then r²SCAN, 10 runs (99 atoms): 3,277 to 4,921 s each on 16 vCPUs (AMD EPYC)."]}